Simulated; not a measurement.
{"formula": "Ba3Pd2P2", "space_group": "Immm", "property": "electric field gradients and quadrupole couplings", "method": {"name": "r²SCAN+rVV10", "program": "dft", "known_error": "In our tests on 74 crystals, 83 quadrupole couplings of various elements lay typically 10% from the measured ones, and within 25% four times in five, though small ones can be far off."}, "notes": ["The gradients are for atoms at rest. Vzz is the tensor's principal value of largest size. A coupling is the size of eQVzz/h, for the isotope's tabulated quadrupole moment Q (Stone, IAEA, INDC(NDS)-0833, 2021). A site's number counts its element's sites in the structure's order."], "caution": "Some of these results are doubtful; see the notes after them.", "values": {"sites": {"Ba1": {"Vzz_1e21_V_per_m2": 13.7, "asymmetry": 0.75, "Vzz_axis": "along a", "isotope": "137Ba", "quadrupole_coupling_size_MHz": 78.2, "highest_NQR_line_MHz": 42.6}, "Ba2": {"Vzz_1e21_V_per_m2": 3.37, "asymmetry": 0.67, "Vzz_axis": "along c (towards a neighbouring P)", "isotope": "137Ba", "quadrupole_coupling_size_MHz": 19.2, "highest_NQR_line_MHz": 10.3}, "Pd": {"Vzz_1e21_V_per_m2": null}, "P": {"Vzz_1e21_V_per_m2": -3.52, "asymmetry": 0.85}}}, "structure": {"cell": {"a": 4.475, "b": 4.631, "c": 18.489}, "sites": [["Ba", "2a", 0, 0, 0], ["Ba", "4j", 0.5, 0, 0.1853], ["Pd", "4i", 0, 0, 0.4221], ["P", "4j", 0.5, 0, 0.3691]], "relaxed_in": "r²SCAN+rVV10", "starting_structure": "a calculated one from the Alexandria database"}, "ground_state": {"method": "r²SCAN+rVV10", "program": "dft", "energy_above_hull_meV_per_atom": 52, "magnetic_order": "none"}, "notes_on_the_results": {"notes": ["In 10²¹ V/m², Vzz comes out as −18.9 (asymmetry 0.71) at Pd. That isn't given as a value, since it's what is left of large parts that cancel, on which our codes have disagreed.", "At P, a coarser mesh of k-points may change the gradient by up to a quarter, or by 0.04 × 10²¹ V/m² where it is small.", "Where the asymmetry is near 1, Vzz's sign and axis say little."]}, "run_times": {"this_property": ["r²SCAN+rVV10 single point with electric field gradients, 2 runs (7 atoms): 12 s (1,125 k-points) and 15 s (1,944 k-points) on 16 vCPUs (AMD EPYC)."]}}